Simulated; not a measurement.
{"formula": "SrSeBr", "space_group": "Cmce", "property": "orbital make-up of the electronic states", "method": {"name": "r²SCAN+rVV10, with Löwdin's projections of the states", "program": "our DFT code", "known_error": "In our tests on 61 crystals, our DFT code and VASP agreed within 0.05 eV on a centre and 1 point on a share nine times in ten, but another choice of orbitals often changes a share by 10 to 60% of itself, and typically moves a centre by 0.1 eV, or by 0.3 for an early metal's d and 0.7 for a metal's p."}, "notes": ["Our DFT code projects the states on free atoms' orbitals, made orthogonal by Löwdin's method, and our own script averages over energy, so counts and shares are approximate.", "A shell's centre is the mean energy of the middle 80% of its filled states, over all its element's atoms, and its marks are the means around their 10% and 90% points. Its count includes its share of the bonds, so a formally empty shell has one too.", "Energies are from the Fermi level, and states are counted down to −17 eV. A shell may have gaps between its marks, so its centre is a mean and needn't be a level. Weight in a distant band can pull a mark far out, and the centre too.", "Densities of states are of both spins, and are converged to about 5%, except beside narrow peaks and in dips. Those at the Fermi level are averaged over about 0.1 eV, so beside a steep edge they take in its tail.", "The rest of the states lies in shells that aren't named, such as most elements' outer s, or in no orbital, as between the atoms. Most metals' empty p shells aren't projected on, so their neighbours' counts and shares take in part of that weight.", "The empty d shell of Sr is projected on for the shares, and not for the counts.", "The d shell of Sr is wide enough to take in part of the neighbours' states, so its weight at the Fermi level can be too high.", "These states are calculated without spin–orbit coupling, which would split Br 4p and Se 4p."], "structure": {"cell": {"a": 5.508, "b": 16.507, "c": 7.952}, "sites": [["Sr", "8f", 0, 0.1238, 0.0359], ["Se", "8e", 0.25, 0.4809, 0.25], ["Br", "8f", 0, 0.1972, 0.4023]], "relaxed_in": "r²SCAN+rVV10", "starting_structure": "a calculated one from the Alexandria database"}, "values": {"filled_shells": {"Se 4p": {"electrons_per_atom": 4.8, "centre_eV": -1.94, "lower_mark_eV": -4.2, "upper_mark_eV": -0.6}, "Br 4p": {"electrons_per_atom": 5.7, "centre_eV": -2.94, "lower_mark_eV": -4.0, "upper_mark_eV": -1.9}}, "states_at_the_fermi_level_per_eV_per_atom": 0.17, "mean_states_per_eV_per_atom_in_ranges_from_the_fermi_level": {"−1.5 to 0 eV": 0.45, "−0.3 to 0 eV": 0.21, "0 to 0.3 eV": 0.15, "0 to 1.5 eV": 0.075}, "shares_at_the_fermi_level_percent": {"Se 4p": 89, "Sr 4d": 6, "Br 4p": 1, "the rest": 5}, "states_at_the_fermi_level_per_eV_per_atom_of_its_element": {"Sr 4d": 0.027, "Se 4p": 0.45, "Br 4p": 0.004}}, "ground_state": {"method": "r²SCAN+rVV10", "program": "our DFT code", "energy_above_hull_meV_per_atom": 50, "magnetic_order": "none"}, "notes_on_the_results": {"notes": ["Within 1.5 eV of the Fermi level the density of states, per eV and atom and averaged over about 0.1 eV, is highest (0.62) at −1.20 eV. Within 1.5 eV of the Fermi level it is lowest (0.050) at +1.20 eV."]}, "run_times": {"this_property": ["Our DFT code, r²SCAN+rVV10 single point with density of states, 2 runs (12 atoms, 245 k-points, 1,521-point k-mesh for the density of states): 81 to 82 s each on 16 vCPUs (Intel Xeon).", "Of these, the runs added for the analysis of the shells (methods run: r²SCAN+rVV10) used 22 vCPU-minutes.", "Of these, the runs added for the analysis of the Fermi level (methods run: r²SCAN+rVV10) used 22 vCPU-minutes.", "A calculation may also rest on runs that weren't added for it."]}}